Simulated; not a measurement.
{"property": "adsorption energy beyond DFT", "adsorbate": "SiMe3Cl", "adsorbate_name": "chlorotrimethylsilane", "adsorbate_formula": "C3H9ClSi", "surface": "a free monolayer of MoS₂", "series": ["Adsorption of trimethylsilyl compounds, Me3SiX, on a free monolayer of MoS₂, changing the group X", "Adsorption of the methylchlorosilanes on a free monolayer of MoS₂, changing the number of Cl", "Adsorption of SiMe3Cl on layered materials, changing the material"], "definition": "The energy of the slab with one adsorbate, less those of the relaxed clean slab and the free adsorbate, so that a negative one means binding. It has no zero-point, thermal or spin–orbit term.", "slab": "The sheet has the bulk crystal's lattice, and one atom is held so that it can't drift. Its cell has 32 S and 16 Mo, and one adsorbate on one side, which is 0.72 per nm².", "structures": "A value beyond DFT is from single points on r²SCAN+rVV10's lattice and structures, and not at its own minimum. The structure with the adsorbate is the lowest found in which it stays whole, from poses that learned potentials proposed. No atom of it is within bonding distance of the surface, and it has no ordinary hydrogen bond.", "methods": {"RPA": "Exact exchange and the RPA's correlation on PBEsol's orbitals, with PAW, cutoffs of 570 eV for the orbitals and 200 eV for the response, and the DFT code's own corrections for that cutoff and for the mesh. It takes the whole slab, without spin, in a cell 20 Å high, with the k-point (0.5, 0.5), and the free adsorbate in a box. rSE adds renormalised single excitations.", "the functionals": "Plane-wave PAW DFT, with a dipole correction and Gaussian smearing of 0.01 eV, extrapolated to none. r²SCAN+rVV10 relaxed the slabs at a cutoff of 570 eV with a shifted 2×2 mesh. rev-vdW-DF2, RPBE-D3, HSE06-D3 and ωB97M-V are self-consistent single points on those structures, at 510 eV (570 for ωB97M-V). D3 is the dftd3 library's, with zero damping for RPBE and Becke–Johnson damping for HSE06. The free adsorbate is in a box, at Γ, relaxed from a conformer that the learned potential OrbMol chose. The DFT code's cutoffs are the middle of a smooth edge, and its single points have its search for lower electronic states. The slab's runs have no spin, and that with the adsorbate was tested for a magnetic state."}, "known_errors": {"beyond DFT": "This sort of face and adsorbate is unchecked against measurements. In 76 adsorptions on covalent faces, mostly weak ones (with a median of 0.4 eV), correcting a cluster to CCSD(T) moved RPA+rSE by 0.03 eV (6%) on average, and the RPA alone lay 0.09 eV (17%) from the result. In tests of convergence alone, a finer mesh or a higher response cutoff moved the RPA by 0.01 eV (1%) on average.", "the functionals": "Against 9 measured energies of hydrocarbons, N₂ and CO on graphite or graphene, r²SCAN+rVV10 passed our check. It missed them by 0.01 eV on average (3% of their mean), and changes between like cases by 0.02 eV (7%). The other methods' errors in the energies were 6% in rev-vdW-DF2 and 6% in RPBE-D3. None of those adsorbates had Cl or Si, so this case counts as unchecked. In 76 adsorptions of molecules on silicon and, less often, its oxide and nitride, mostly weak ones, the mean differences from our values corrected to CCSD(T) were 8% (0.05 eV) for r²SCAN+rVV10, 10% for rev-vdW-DF2, 12% for ωB97M-V, 15% for RPBE-D3 and 17% for HSE06-D3. In 70 random cases, two searches that were at least as thorough as this one differed by over 0.05 eV in five (by up to 1.2 eV, or about 50%), and in a sixth only one of them found a minimum with the molecule whole. So a lower structure is missed in a few per cent or more. In 25 cases, 1.3 to 2 times the area moved the energy by 0.02 eV on average (1%), and 0.19 at most. In 27 cases on nine crystalline faces, a slab half as thick again moved it by 0.01 eV on average (1%) and 0.08 at most, but on rutile TiO₂(110) the thickness moved it by up to 0.3 eV (12%)."}, "adsorption_energy_eV": {"RPA+rSE": -0.36, "RPA": -0.3, "r²SCAN+rVV10": -0.37, "rev-vdW-DF2": -0.37, "RPBE-D3": -0.43, "HSE06-D3": -0.57, "ωB97M-V": -0.46}, "agreement": "All the methods agree on the sign.", "parts_of_RPA+rSE_eV": {"without_correlation": 0.38, "RPA_correlation": -0.68, "single_excitations": -0.06}, "structure": {"about": "In Å, from the slab's nearest atom, with z along the outward normal.", "cell_ang": [[12.693, 0.0, 0.0], [-6.346, 10.992, 0.0], [0.0, 0.0, 24.0]], "adsorbate": ["Si 0.04 1.73 4.08", "C 0.04 3.50 3.53", "H -0.82 4.04 3.96", "H 0.95 4.01 3.84", "H -0.04 3.57 2.44", "C 0.23 1.58 5.92", "H -0.62 2.04 6.43", "H 0.27 0.53 6.23", "H 1.14 2.07 6.26", "C -1.47 0.82 3.48", "H -1.43 -0.24 3.72", "H -2.38 1.24 3.93", "H -1.57 0.91 2.39", "Cl 1.70 0.81 3.22"], "nearest_atoms_of_the_slab": ["S 0.00 0.00 0.00", "S -1.59 2.75 0.00", "S -3.18 0.00 0.00", "S 1.59 2.75 0.00", "S 0.00 5.50 0.00", "S 3.17 0.00 0.00", "Mo -1.59 0.92 -1.55", "Mo 0.00 3.67 -1.55", "S -1.59 -2.75 0.00", "S -4.76 2.75 0.00"]}, "run_times": ["the RPA on PBEsol's orbitals, in the DFT code, 2 runs (48 to 62 atoms): 52 to 60 s each on one H100.", "the RPA on PBEsol's orbitals, for the free adsorbate, in the DFT code (14 atoms): 30 s on one H200."]}